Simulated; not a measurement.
{"series": "The ions of NbFₙCl, in the gas", "what_changes": "the number of F ligands, n", "about": "These values are gathered from the members' own records, and the series may have further members that aren't given here. A pair of members is compared in the methods that have both. The methods disagree on it if two put it in opposite orders, each by more than any stated margin, and it's otherwise too close to tell if one is within that margin. Signs are counted likewise. A percentage is null where the mean size is within the margin. Agreement between methods doesn't show that they're right.", "quantities": [{"quantity": "the vertical ionisation energy, in eV", "methods_and_checks": ["Single points in PySCF, in a triple-zeta basis with diffuse functions (quadruple zeta for CCSD(T)), on ωB97X-D3(BJ) structures, with a shared spin–orbit shift and, unless the value is vertical, zero-point energy. A member may never have been made. The check that follows covers only the members that are marked as within it. On 24 measured vertical ionisation energies of transition metals' compounds (d⁰ and d¹⁰ halides and oxides, metallocenes and two carbonyls), ωB97M-V is off by a mean of 0.22 eV (2.3%), which passes the limit of 5% that was set beforehand, as do its trends."], "members": [{"member": "NbCl", "ωB97M-V": 7.27, "PBE0-D3(BJ)": 7.38, "r²SCAN-D4": 7.38, "B2GP-PLYP-D3(BJ)": 7.21, "CCSD(T)": 7.39}, {"member": "NbFCl", "ωB97M-V": 8.11, "PBE0-D3(BJ)": 8.28, "r²SCAN-D4": 8.43, "B2GP-PLYP-D3(BJ)": 8.22, "CCSD(T)": 8.32}, {"member": "NbF2Cl", "ωB97M-V": 8.69, "PBE0-D3(BJ)": 8.66, "r²SCAN-D4": 8.43, "B2GP-PLYP-D3(BJ)": 8.55, "CCSD(T)": 8.59}, {"member": "NbF4Cl", "ωB97M-V": 13.01, "PBE0-D3(BJ)": 12.89, "r²SCAN-D4": 12.69, "B2GP-PLYP-D3(BJ)": 12.97, "CCSD(T)": 13.04}], "agreement": {"margin": 0.05, "all methods": {"on_each_member's_sign": {"agree": 4, "disagree": 0}, "on_each_pair's_order": {"agree": 5, "disagree": 0, "too_close_to_tell": 1}}, "PBE0-D3(BJ) against ωB97M-V": {"on_each_member's_sign": {"agree": 4, "disagree": 0}, "on_each_pair's_order": {"agree": 6, "disagree": 0}, "mean_difference": 0.0325, "mean_absolute_difference_as_percent_of_the_mean_size": 1.2, "mean_absolute_difference_in_changes_between_members_as_percent_of_their_mean_size": 5.7}, "r²SCAN-D4 against ωB97M-V": {"on_each_member's_sign": {"agree": 4, "disagree": 0}, "on_each_pair's_order": {"agree": 5, "disagree": 0, "too_close_to_tell": 1}, "mean_difference": -0.0375, "mean_absolute_difference_as_percent_of_the_mean_size": 2.7, "mean_absolute_difference_in_changes_between_members_as_percent_of_their_mean_size": 12.9}, "B2GP-PLYP-D3(BJ) against ωB97M-V": {"on_each_member's_sign": {"agree": 4, "disagree": 0}, "on_each_pair's_order": {"agree": 6, "disagree": 0}, "mean_difference": -0.0325, "mean_absolute_difference_as_percent_of_the_mean_size": 0.9, "mean_absolute_difference_in_changes_between_members_as_percent_of_their_mean_size": 4.3}, "CCSD(T) against ωB97M-V": {"on_each_member's_sign": {"agree": 4, "disagree": 0}, "on_each_pair's_order": {"agree": 6, "disagree": 0}, "mean_difference": 0.065, "mean_absolute_difference_as_percent_of_the_mean_size": 1.2, "mean_absolute_difference_in_changes_between_members_as_percent_of_their_mean_size": 5.7}}}, {"quantity": "the adiabatic ionisation energy, in eV", "methods_and_checks": ["Single points in PySCF, in a triple-zeta basis with diffuse functions (quadruple zeta for CCSD(T)), on ωB97X-D3(BJ) structures, with a shared spin–orbit shift and, unless the value is vertical, zero-point energy. A member may never have been made. Each ion has the lowest form that any start reached. Other isomers weren't searched for, and may lie lower. The check that follows covers only the members that are marked as within it. On 23 measured adiabatic ionisation energies of transition metals' compounds (small oxides, carbonyls, Cp compounds and three monofluorides), ωB97M-V is off by a mean of 0.22 eV (2.9%), which passes the limit of 5% that was set beforehand, as do its trends."], "members": [{"member": "NbCl", "ωB97M-V": 7.17, "PBE0-D3(BJ)": 7.26, "r²SCAN-D4": 7.3, "B2GP-PLYP-D3(BJ)": 7.11, "CCSD(T)": 7.14}, {"member": "NbFCl", "ωB97M-V": 7.97, "PBE0-D3(BJ)": 8.09, "r²SCAN-D4": 8.16, "B2GP-PLYP-D3(BJ)": 8.08, "CCSD(T)": 8.17}, {"member": "NbF2Cl", "ωB97M-V": 8.39, "PBE0-D3(BJ)": 8.34, "r²SCAN-D4": 8.18, "B2GP-PLYP-D3(BJ)": 8.29, "CCSD(T)": 8.33}, {"member": "NbF4Cl", "ωB97M-V": 11.22, "PBE0-D3(BJ)": 11.22, "r²SCAN-D4": 11.26, "B2GP-PLYP-D3(BJ)": 11.22, "CCSD(T)": 11.25}], "agreement": {"margin": 0.05, "all methods": {"on_each_member's_sign": {"agree": 4, "disagree": 0}, "on_each_pair's_order": {"agree": 5, "disagree": 0, "too_close_to_tell": 1}}, "PBE0-D3(BJ) against ωB97M-V": {"on_each_member's_sign": {"agree": 4, "disagree": 0}, "on_each_pair's_order": {"agree": 6, "disagree": 0}, "mean_difference": 0.04, "mean_absolute_difference_as_percent_of_the_mean_size": 0.7, "mean_absolute_difference_in_changes_between_members_as_percent_of_their_mean_size": 4.8}, "r²SCAN-D4 against ωB97M-V": {"on_each_member's_sign": {"agree": 4, "disagree": 0}, "on_each_pair's_order": {"agree": 5, "disagree": 0, "too_close_to_tell": 1}, "mean_difference": 0.0375, "mean_absolute_difference_as_percent_of_the_mean_size": 1.6, "mean_absolute_difference_in_changes_between_members_as_percent_of_their_mean_size": 10.3}, "B2GP-PLYP-D3(BJ) against ωB97M-V": {"on_each_member's_sign": {"agree": 4, "disagree": 0}, "on_each_pair's_order": {"agree": 6, "disagree": 0}, "mean_difference": -0.0125, "mean_absolute_difference_as_percent_of_the_mean_size": 0.8, "mean_absolute_difference_in_changes_between_members_as_percent_of_their_mean_size": 5.5}, "CCSD(T) against ωB97M-V": {"on_each_member's_sign": {"agree": 4, "disagree": 0}, "on_each_pair's_order": {"agree": 6, "disagree": 0}, "mean_difference": 0.035, "mean_absolute_difference_as_percent_of_the_mean_size": 0.9, "mean_absolute_difference_in_changes_between_members_as_percent_of_their_mean_size": 6.7}}}, {"quantity": "the adiabatic electron affinity, in eV", "methods_and_checks": ["Single points in PySCF, in a triple-zeta basis with diffuse functions (quadruple zeta for CCSD(T)), on ωB97X-D3(BJ) structures, with a shared spin–orbit shift and, unless the value is vertical, zero-point energy. A member may never have been made. Each ion has the lowest form that any start reached. Other isomers weren't searched for, and may lie lower. The check that follows covers only the members that are marked as within it. On 36 measured adiabatic electron affinities of transition metals' compounds (mostly oxides and carbonyls, with only two halides), ωB97M-V is off by a mean of 0.20 eV (9.8%), which passes the limit of 12% that was set beforehand, as do its trends."], "members": [{"member": "NbCl", "note": "The quartet of NbCl⁻ lies too close to its sextet to be sure of its spin.", "ωB97M-V": 1.02, "PBE0-D3(BJ)": 1.11, "r²SCAN-D4": 1.16, "B2GP-PLYP-D3(BJ)": 0.97, "CCSD(T)": 1.07}, {"member": "NbFCl", "note": "The methods disagree on the spin of NbFCl⁻: the quintet is lower in PBE0-D3(BJ) and r²SCAN-D4, by up to 0.17 eV. The relaxed NbFCl⁻ is taken as the triplet in every method.", "ωB97M-V": 1.26, "PBE0-D3(BJ)": 0.93, "r²SCAN-D4": 0.8, "B2GP-PLYP-D3(BJ)": 1.14, "CCSD(T)": 1.23}, {"member": "NbF2Cl", "note": "The doublet of NbF2Cl⁻ lies too close to its quartet to be sure of its spin.", "ωB97M-V": 1.29, "PBE0-D3(BJ)": 1.32, "r²SCAN-D4": 1.27, "B2GP-PLYP-D3(BJ)": 1.26, "CCSD(T)": 1.29}, {"member": "NbF4Cl", "ωB97M-V": 2.47, "PBE0-D3(BJ)": 2.3, "r²SCAN-D4": 2.04, "B2GP-PLYP-D3(BJ)": 2.31, "CCSD(T)": 2.38}], "agreement": {"margin": 0.05, "all methods": {"on_each_member's_sign": {"agree": 4, "disagree": 0}, "on_each_pair's_order": {"agree": 4, "disagree": 1, "too_close_to_tell": 1}}, "PBE0-D3(BJ) against ωB97M-V": {"on_each_member's_sign": {"agree": 4, "disagree": 0}, "on_each_pair's_order": {"agree": 4, "disagree": 1, "too_close_to_tell": 1}, "mean_difference": -0.095, "mean_absolute_difference_as_percent_of_the_mean_size": 10.3, "mean_absolute_difference_in_changes_between_members_as_percent_of_their_mean_size": 33.3}, "r²SCAN-D4 against ωB97M-V": {"on_each_member's_sign": {"agree": 4, "disagree": 0}, "on_each_pair's_order": {"agree": 4, "disagree": 1, "too_close_to_tell": 1}, "mean_difference": -0.193, "mean_absolute_difference_as_percent_of_the_mean_size": 17.4, "mean_absolute_difference_in_changes_between_members_as_percent_of_their_mean_size": 50.5}, "B2GP-PLYP-D3(BJ) against ωB97M-V": {"on_each_member's_sign": {"agree": 4, "disagree": 0}, "on_each_pair's_order": {"agree": 5, "disagree": 0, "too_close_to_tell": 1}, "mean_difference": -0.09, "mean_absolute_difference_as_percent_of_the_mean_size": 6.0, "mean_absolute_difference_in_changes_between_members_as_percent_of_their_mean_size": 10.5}, "CCSD(T) against ωB97M-V": {"on_each_member's_sign": {"agree": 4, "disagree": 0}, "on_each_pair's_order": {"agree": 5, "disagree": 0, "too_close_to_tell": 1}, "mean_difference": -0.0175, "mean_absolute_difference_as_percent_of_the_mean_size": 2.8, "mean_absolute_difference_in_changes_between_members_as_percent_of_their_mean_size": 10.3}}}, {"quantity": "the peak of the total cross section for ionisation by electrons, in Å²", "methods_and_checks": ["The binary-encounter-Bethe (BEB) model, on PySCF's Hartree–Fock orbitals with its threshold moved to DFT's ionisation energy, or on G₀W₀'s levels from ωB97X-D3(BJ). Both have core potentials beyond Ne. On 1 measured peak cross section of a transition metal's compound, BEB on Hartree–Fock's levels is off by 0.30 Å² (2.0%), but that is too few to judge."], "members": [{"member": "NbCl", "BEB on Hartree–Fock's levels": 9.17, "BEB on G₀W₀'s levels": 10.8}, {"member": "NbFCl", "BEB on Hartree–Fock's levels": 8.59, "BEB on G₀W₀'s levels": 9.89}, {"member": "NbF2Cl", "BEB on Hartree–Fock's levels": 8.86, "BEB on G₀W₀'s levels": 10.4}, {"member": "NbF4Cl", "BEB on Hartree–Fock's levels": 9.35, "BEB on G₀W₀'s levels": 11.4}], "agreement": {"BEB on G₀W₀'s levels against BEB on Hartree–Fock's levels": {"on_each_member's_sign": {"agree": 4, "disagree": 0}, "on_each_pair's_order": {"agree": 6, "disagree": 0}, "mean_difference": 1.63, "mean_absolute_difference_as_percent_of_the_mean_size": 18.1, "mean_absolute_difference_in_changes_between_members_as_percent_of_their_mean_size": 90.3}}}, {"quantity": "the mean static electronic polarisability, in Å³", "methods_and_checks": ["ωB97M-V without its VV10 term, in PySCF, with all electrons in x2c-TZVPPall and diffuse functions. The polarisability is the electronic part alone, from the dipole in small static fields. The check that follows covers only the members that are marked as within it. On 16 measured polarisabilities (of hydrides, halides, three metallocenes and OsO4), ωB97M-V is off by a mean of 0.31 Å³ (3.6%), which passes the limit of 6% that was set beforehand, as do its trends."], "members": [{"member": "NbCl", "ωB97M-V": 13.4}, {"member": "NbFCl", "ωB97M-V": 9.34}, {"member": "NbF2Cl", "ωB97M-V": 8.1}, {"member": "NbF4Cl", "ωB97M-V": 8.26}]}]}